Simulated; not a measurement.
{"series": "Na in place of Zn at the dislocations of ZnO", "what_changes": "the dislocation", "about": "These values are gathered from the members' own records, and the series may have further members that aren't given here. A pair of members is compared in the methods that have both. The methods disagree on it if two put it in opposite orders, each by more than any stated margin, and it's otherwise too close to tell if one is within that margin. Signs are counted likewise. A percentage is null where the mean size is within the margin. Agreement between methods doesn't show that they're right.", "quantities": [{"quantity": "the binding energy at the best place found, with the Fermi level at mid-gap unless a note says otherwise, in eV (positive for attraction)", "methods_and_checks": ["Plane-wave PAW DFT, on periodic arrays of dislocations 1 to 4 nm apart. r²SCAN relaxed the structures, and the other methods are single points. This kind of calculation missed its small check against measurements. In Si, r²SCAN binds neutral O 44% and neutral B 90% more strongly than measured, and neutral Au 53% more weakly, though measurements average over sites. A weaker check of sites, mostly against images of nitride alloys, passed with 9 of 10: in eight cases in GaN, AlN and diamond (four from one experiment) r²SCAN puts the solute on the observed side of the core, as its size alone would, and in GaN it picks the dislocation that gathers more Al, but not the one that gathers more Mg. Binding energies in other hosts, and the charge levels, are unchecked."], "members": [{"member": "perfect basal screw dislocation (shuffle set)", "note": "Its charge is −1 at the core and −1 in the perfect crystal.", "r²SCAN": 0.59, "HSE06": 0.61, "dielectric-dependent r²SCAN hybrid": 0.64}, {"member": "threading edge (a-type) dislocation (8 ring)", "note": "Its charge is −1 at the core and −1 in the perfect crystal.", "r²SCAN": 0.9, "HSE06": 0.93, "dielectric-dependent r²SCAN hybrid": 0.99}, {"member": "threading screw (c-type) dislocation", "note": "Its charge is −1 at the core and −1 in the perfect crystal.", "r²SCAN": 1.37, "HSE06": 1.42, "dielectric-dependent r²SCAN hybrid": 1.49}, {"member": "threading mixed (a+c) dislocation", "note": "Its charge is −1 at the core and −1 in the perfect crystal. Its record lists doubts.", "r²SCAN": 0.7, "HSE06": 0.75, "dielectric-dependent r²SCAN hybrid": 0.79}], "agreement": {"margin": 0.03, "all methods": {"on_each_member's_sign": {"agree": 4, "disagree": 0}, "on_each_pair's_order": {"agree": 6, "disagree": 0}}, "HSE06 against r²SCAN": {"on_each_member's_sign": {"agree": 4, "disagree": 0}, "on_each_pair's_order": {"agree": 6, "disagree": 0}, "mean_difference": 0.0375, "mean_absolute_difference_as_percent_of_the_mean_size": 4.2, "mean_absolute_difference_in_changes_between_members_as_percent_of_their_mean_size": 4.3}, "dielectric-dependent r²SCAN hybrid against r²SCAN": {"on_each_member's_sign": {"agree": 4, "disagree": 0}, "on_each_pair's_order": {"agree": 6, "disagree": 0}, "mean_difference": 0.0875, "mean_absolute_difference_as_percent_of_the_mean_size": 9.8, "mean_absolute_difference_in_changes_between_members_as_percent_of_their_mean_size": 8.3}}}]}